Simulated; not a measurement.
{"title": "GeH₃SiH₃(g) → GeH₃* + SiH₃*, at the two atoms of one dimer (bare Si and bare Si) on otherwise H-covered Si(001)-2×1", "sort": "dissociative adsorption", "process": "epitaxy on Si from the vapour, or its doping, pretreatment or contamination", "equation": "GeH₃SiH₃(g) → GeH₃* + SiH₃*", "surface": "H-covered Si(001)-2×1: rows of dimers, eight to a cell. Each dangling bond bears H, except at the reacting site. The site is the two atoms of one dimer (Si and Si), which are bare. What it costs to uncover a site isn't counted. In the equation, * marks a group on the surface.", "molecules": ["germylsilane"], "series": [{"series": "dissociative adsorption, as the reaction changes (crystal: Si; face: (001)-2×1; cover of the other sites: H; at the two atoms of one dimer (bare Si and bare Si))", "what_changes": "the reaction", "here": "GeH₃SiH₃(g) → GeH₃* + SiH₃*"}, {"series": "dissociative adsorption, as the crystal changes (reaction: GeH₃SiH₃(g) → GeH₃* + SiH₃*; face: (001)-2×1; cover of the other sites: H; site: the two atoms of one dimer)", "what_changes": "the crystal", "here": "Si, at the two atoms of one dimer (bare Si and bare Si)"}, {"series": "dissociative adsorption, as the face changes (reaction: GeH₃SiH₃(g) → GeH₃* + SiH₃*; crystal: Si; cover of the other sites: H)", "what_changes": "the face", "here": "(001)-2×1, at the two atoms of one dimer (bare Si and bare Si)"}, {"series": "dissociative adsorption, as the cover of the other sites changes (reaction: GeH₃SiH₃(g) → GeH₃* + SiH₃*; crystal: Si; face: (001)-2×1; at the two atoms of one dimer (bare Si and bare Si))", "what_changes": "the cover of the other sites", "here": "H"}, {"series": "dissociative adsorption, as the site changes (reaction: GeH₃SiH₃(g) → GeH₃* + SiH₃*; crystal: Si; face: (001)-2×1; cover of the other sites: H)", "what_changes": "the site", "here": "at the two atoms of one dimer (bare Si and bare Si)"}], "method": {"slab": "The slab has 7 atomic layers, and was built at the bulk's r²SCAN+rVV10 lattice constants. Its lowest two layers are held, as is the underside's ending of H. The top's reconstruction and cover were chosen, and weren't tested against others. For this record DFT relaxed all but the 64 held atoms of the slab's 158 (Si₁₁₂H₄₆), in a periodic cell of 15.37 by 15.37 Å at 90° (2.36 nm²) that is 27.5 Å high. Any DFT that went into making the slab beforehand, as for its lattice constants, was done in our DFT code, another plane-wave PAW code.", "dft": "Plane-wave PAW DFT in VASP 6.6.1, with a cutoff of 500 eV, the single k-point (0.25, 0.25), Gaussian smearing of 0.02 eV and a dipole correction. Each gas is one molecule in a box, at the same cutoff. The PAW datasets are VASP's Ge_d, H_GW and Si, whose projectors are applied in real space on slabs. Structures were converged on r²SCAN+rVV10's own forces, to 0.03 eV/Å unless a doubt says otherwise, by our optimiser, in which a learned potential only chooses the next point. Each energy is then a single point from a fresh start, with its total moment held at a whole number. Where a closed shell on a slab had orbitals that polarise easily, or a narrow gap, a start with opposed moments was tried too, and a triplet if that won, if the gap was narrow or, in r²SCAN+rVV10, if one atom had filled and empty levels close together. A molecule with a small gap was tried at other total moments. Other methods began from r²SCAN+rVV10's moments, and on a slab kept an open shell's total. The lowest state is given, and that search can miss a lower one. The values in HSE06-D3(BJ), rev-vdW-DF2 and RPBE are such single points on r²SCAN+rVV10's structures, and not those methods' own minima or saddles. RPBE has no dispersion term, so can put a state that dispersion binds, as it does a large adsorbed molecule, far too high. Short launches in RPBE start each run, seed its spins, and print the charges of r²SCAN+rVV10's orbitals, which they then hold still. Their energies and forces, of which VASP can warn, aren't used.", "search": "Paths were searched with the potential PET-MAD (PET-MAD-S 1.6, learned from r²SCAN without spin), with D3(BJ) added. From 2 choices of reacting atoms it relaxed 120 poses with the bonds half made, tried to climb from 17 of them to saddles, and drove the bonds from 10 other starts, and found 14 paths, repeats included. 3 of the lowest paths were then tried in DFT. The record gives one that runs downhill from the gas if there is one, and otherwise the lowest, preferring those without side reactions. Each saddle has a negative curvature in DFT, and was followed down on both sides. A lower path, or another reaction altogether, may exist. Any barrier between the gas and the path's start wasn't searched for in DFT.", "clusters": "A value “on a cluster” is the slab's in HSE06-D3(BJ), plus the named method's less HSE06-D3(BJ)'s on H18GeSi10, which is cut from each structure around the reacting atoms, with H on its 12 cut bonds. A gas is its own cluster. Those runs are PySCF's, all-electron and scalar-relativistic (X2C), with density fitting and no counterpoise correction. The functionals are in x2c-TZVPPall with added diffuse functions, and the VV10 and rVV10 terms are evaluated on densities that were converged without them. Whatever the cluster leaves out, such as most of a molecule's binding by dispersion, stays the hybrid's. As a test of the cut, the change from r²SCAN+rVV10 to HSE06-D3(BJ) in the barrier differs by 0.06 eV between cluster and slab, or 7% of that value. In six other cases, ωB97M-V's values on a cluster lay a mean 0.07 eV (6%) from its values on the whole slab in our DFT code, mostly binding more, and 0.19 eV (25%) for one adsorption.", "zero_point_terms": "They are harmonic, from the vibrations of 14 atoms at and around the reacting bonds, with all the others held. Each is for r²SCAN+rVV10's own states, and needn't suit a method whose value is between others. DFT's are from central differences of 0.03 Å, which soften the turning of an X–H, so that a free H₂'s or HF's reads up to about 200i cm⁻¹. "}, "known_errors": ["This sort of step missed our check against measurements. Against 3 measured activation energies of hydrides' and HCl's sticking on Si(001) and Ge(001), with zero-point terms added and the lowest of our mechanisms for each, r²SCAN+rVV10 was off by 0.33 eV on average (98% of their mean size), and too low in each. On the same structures the error was 0.26 eV (77%) in HSE06-D3(BJ), 0.21 eV (62%) in rev-vdW-DF2, 0.19 eV (57%) in RPBE. An apparent activation energy of sticking is only a rough measure of the saddle's energy from the gas. These checks, and any counts of repeated searches, are from calculations in our DFT code, another code. On our DFT code's structures for 81 cases, VASP's barriers and energies differed from that code's by a mean 0.016 eV in r²SCAN+rVV10 (1.4% of their mean size), by 0.009 eV or less in HSE06-D3(BJ) and RPBE (under 1%), and by 0.031 eV in rev-vdW-DF2 (3%). In the 38 quickest of 64 cases that were repeated whole, r²SCAN+rVV10's values differed by a median 0.013 eV (1%). But three of those searches ended with another path or site, and had values up to fourfold, or 1.5 eV, apart.", "In 94 random steps of this kind, a second search with two to four times the tries found a path more than 0.1 eV lower, or one with no barrier, in 6, where barriers averaged 1.0 eV. Six slower ones hadn't ended, and neither search can find a mechanism that wasn't among its routes.", "In our DFT code, a finer k-mesh moved barriers and reaction energies by under 0.01 eV on average (under 1%), and by 0.17 eV at most.", "Energies are electronic ones, extrapolated to no smearing, with no zero-point, thermal or entropy terms and no spin–orbit coupling. They hold for this slab and coverage, and the slab's size wasn't varied for this case."], "doubts": ["Some of these results are doubtful; see the notes after them."], "reacting_bonds": {"site_and_mechanism": "GeH₃ goes to a surface Si atom and SiH₃ to the other", "bonds_to_form": ["Ge159–Si12", "Si160–Si11"], "bonds_to_break": ["Ge159–Si160"]}, "outcome": "One saddle was found on the path.", "values": [{"quantity": "barrier", "definition": "The energy of the saddle less that of the adsorbed complex. The path itself starts 0.09 eV above the latter, and no barrier between those two was calculated.", "eV": {"r²SCAN+rVV10": 0.87, "HSE06-D3(BJ)": 0.93, "rev-vdW-DF2": 0.85, "RPBE": 0.73, "ωB97M-V on a cluster": 1.14}, "agreement": "The slab's 3 methods with dispersion span 0.08 eV, or 9% of r²SCAN+rVV10's value.", "zero_point_term_to_add_eV": {"r²SCAN+rVV10": -0.07}}, {"quantity": "saddle's energy from the gas", "definition": "The energy of the saddle less that of the reactants apart. It's negative where the saddle lies below the gas's level.", "eV": {"r²SCAN+rVV10": 0.33, "HSE06-D3(BJ)": 0.22, "rev-vdW-DF2": 0.29, "RPBE": 0.94, "ωB97M-V on a cluster": 0.52}, "agreement": "The slab's 3 methods with dispersion agree on the sign, and span 0.11 eV, or 33% of r²SCAN+rVV10's value. RPBE, without dispersion, has the same sign as r²SCAN+rVV10.", "zero_point_term_to_add_eV": {"r²SCAN+rVV10": -0.06}}, {"quantity": "reverse barrier", "definition": "The energy of the saddle less that of the path's end.", "eV": {"r²SCAN+rVV10": 3.04, "HSE06-D3(BJ)": 3.13, "rev-vdW-DF2": 2.83, "RPBE": 2.82, "ωB97M-V on a cluster": 3.32}, "agreement": "The slab's 3 methods with dispersion span 0.30 eV, or 10% of r²SCAN+rVV10's value.", "zero_point_term_to_add_eV": {"r²SCAN+rVV10": -0.09}}, {"quantity": "largest rise", "definition": "Each method's own largest rise from one state to a later one, between the reactants and the products, among the states that it calculated. In r²SCAN+rVV10 it's from the adsorbed complex to the saddle.", "eV": {"r²SCAN+rVV10": 0.87, "HSE06-D3(BJ)": 0.93, "rev-vdW-DF2": 0.85, "RPBE": 0.94, "ωB97M-V on a cluster": 1.14}, "agreement": "The slab's 3 methods with dispersion span 0.08 eV, or 9% of r²SCAN+rVV10's value.", "zero_point_term_to_add_eV": {"r²SCAN+rVV10": -0.07}}, {"quantity": "adsorption energy", "definition": "The energy of the adsorbed complex less that of the reactants apart. It's negative where the gas binds, before it reacts. Only places near the reacting sites were searched.", "eV": {"r²SCAN+rVV10": -0.54, "HSE06-D3(BJ)": -0.7, "rev-vdW-DF2": -0.56, "RPBE": 0.21, "ωB97M-V on a cluster": -0.62}, "agreement": "The slab's 3 methods with dispersion agree on the sign, and span 0.16 eV, or 30% of r²SCAN+rVV10's value. RPBE, without dispersion, has the opposite sign to r²SCAN+rVV10.", "zero_point_term_to_add_eV": {"r²SCAN+rVV10": 0.01}}, {"quantity": "reaction energy", "definition": "The energy of the path's end less that of the reactants apart. It's negative where the step releases energy. The product is the minimum in which this path ends, and may not be the lowest.", "eV": {"r²SCAN+rVV10": -2.71, "HSE06-D3(BJ)": -2.91, "rev-vdW-DF2": -2.53, "RPBE": -1.88, "ωB97M-V on a cluster": -2.8}, "agreement": "The slab's 3 methods with dispersion agree on the sign, and span 0.38 eV, or 14% of r²SCAN+rVV10's value. RPBE, without dispersion, has the same sign as r²SCAN+rVV10.", "zero_point_term_to_add_eV": {"r²SCAN+rVV10": 0.03}}], "rate_constants": {"about": "log₁₀ of rates in s⁻¹ over one saddle at one site, by harmonic transition-state theory. Each takes its method's energies, and r²SCAN+rVV10's quantum vibrations of the atoms that the zero-point terms cover, with those under 50 cm⁻¹ raised to that. The spread is that of the methods with dispersion. It isn't the whole error, since tunnelling, other paths, anharmonic motion and the other atoms' entropy are left out. None is given where a barrier is too low for the theory, or from a molecule that the method binds by under 3kT. They haven't been checked against measurements, and aren't rates of growth or etching.", "tables": [{"of": "From the gas over the saddle. It's for a free site and an ideal gas at 1 Torr, and holds while adsorbed molecules mostly desorb again. None is given where they would mostly fill the site.", "rates": [{"celsius": 400, "log10_per_second": {"r²SCAN+rVV10": -0.9, "HSE06-D3(BJ)": -0.1, "rev-vdW-DF2": -0.6, "RPBE": -5.5, "ωB97M-V on a cluster": -2.3}, "spread_in_decades": 2.2}, {"celsius": 600, "log10_per_second": {"r²SCAN+rVV10": -0.2, "HSE06-D3(BJ)": 0.4, "rev-vdW-DF2": 0.0, "RPBE": -3.8, "ωB97M-V on a cluster": -1.3}, "spread_in_decades": 1.7}, {"celsius": 800, "log10_per_second": {"r²SCAN+rVV10": 0.2, "HSE06-D3(BJ)": 0.7, "rev-vdW-DF2": 0.4, "RPBE": -2.6, "ωB97M-V on a cluster": -0.7}, "spread_in_decades": 1.4}, {"celsius": 1000, "log10_per_second": {"r²SCAN+rVV10": 0.6, "HSE06-D3(BJ)": 1.0, "rev-vdW-DF2": 0.7, "RPBE": -1.8, "ωB97M-V on a cluster": -0.2}, "spread_in_decades": 1.2}]}, {"of": "From the adsorbed complex over the saddle. The molecule can desorb instead, so this doesn't rank gases by how readily they react.", "rates": [{"celsius": 400, "log10_per_second": {"r²SCAN+rVV10": 6.4, "HSE06-D3(BJ)": 6.0, "rev-vdW-DF2": 6.6, "RPBE": null, "ωB97M-V on a cluster": 4.4}, "spread_in_decades": 2.2}, {"celsius": 600, "log10_per_second": {"r²SCAN+rVV10": 7.8, "HSE06-D3(BJ)": 7.5, "rev-vdW-DF2": 7.9, "RPBE": null, "ωB97M-V on a cluster": 6.3}, "spread_in_decades": 1.6}, {"celsius": 800, "log10_per_second": {"r²SCAN+rVV10": 8.7, "HSE06-D3(BJ)": 8.4, "rev-vdW-DF2": 8.8, "RPBE": null, "ωB97M-V on a cluster": 7.4}, "spread_in_decades": 1.4}, {"celsius": 1000, "log10_per_second": {"r²SCAN+rVV10": 9.3, "HSE06-D3(BJ)": 9.1, "rev-vdW-DF2": 9.4, "RPBE": null, "ωB97M-V on a cluster": 8.2}, "spread_in_decades": 1.2}]}, {"of": "Backwards from the path's end over the saddle.", "rates": [{"celsius": 400, "log10_per_second": {"r²SCAN+rVV10": -10.0, "HSE06-D3(BJ)": -10.7, "rev-vdW-DF2": -8.5, "RPBE": -8.4, "ωB97M-V on a cluster": -12.2}, "spread_in_decades": 3.7}, {"celsius": 600, "log10_per_second": {"r²SCAN+rVV10": -4.9, "HSE06-D3(BJ)": -5.5, "rev-vdW-DF2": -3.7, "RPBE": -3.7, "ωB97M-V on a cluster": -6.6}, "spread_in_decades": 2.9}, {"celsius": 800, "log10_per_second": {"r²SCAN+rVV10": -1.7, "HSE06-D3(BJ)": -2.2, "rev-vdW-DF2": -0.7, "RPBE": -0.7, "ωB97M-V on a cluster": -3.1}, "spread_in_decades": 2.4}, {"celsius": 1000, "log10_per_second": {"r²SCAN+rVV10": 0.5, "HSE06-D3(BJ)": 0.1, "rev-vdW-DF2": 1.3, "RPBE": 1.3, "ωB97M-V on a cluster": -0.7}, "spread_in_decades": 2.0}]}]}, "notes": ["HSE06-D3(BJ)'s exact exchange is on VASP's coarser grid (PRECFOCK = Fast). "], "states": {"about": "All of these are r²SCAN+rVV10's, unless a key names another method. An atom's number is its place in the cell, and a bonded neighbour is any atom within about 1.3 times the sum of the covalent radii, which at a saddle can be a mere contact. Energies count from the surface before the step, with any arriving gas far away. An imaginary wavenumber is from DFT's curvature along a direction that the optimiser's model gave, so its size is roughly a lower limit. Stiff vibrations are the harmonic ones above 1300 cm⁻¹, of the atoms around the reacting bonds alone. A slab's gap and edges are those of the whole thin slab at its k-points, surface states and underside included, so they aren't the material's own. Those points omit Γ, so they can overstate even the slab's gap, and serve only to compare states. Where a molecule has no bound empty level, its LUMO is a state of its box. The dipole is the whole cell's, and is positive where its positive end is on top. Bader's charges are left out where their basins were doubtful, and on a slab with covalent bonds between like atoms, where their signs can mislead. Hirshfeld's are on another scale, and are usually several times smaller. ", "in_order": [{"state": "the surface before the step", "is": "a minimum", "bonded_neighbours_Å": {"Si11": "Si12 2.30, Si27 2.38, Si23 2.38", "Si12": "Si11 2.30, Si28 2.33, Si24 2.33"}, "hirshfeld_charges_e": {"Si11": -0.09, "Si12": 0.09}, "gap_eV": {"r²SCAN+rVV10": 1.17, "HSE06-D3(BJ)": 1.56}, "band_edges_from_the_vacuum_eV": {"r²SCAN+rVV10": {"highest_filled": -5.15, "lowest_empty": -3.98}, "HSE06-D3(BJ)": {"highest_filled": -5.34, "lowest_empty": -3.78}}, "dipole_e_Å": 0.15}, {"state": "the arriving gas", "is": "a molecule of GeSiH₆", "lengths_Å": {"Ge159–Si160": 2.36}, "stiff_vibrations_per_cm": [2130, 2144, 2145, 2215, 2228, 2229], "bonded_neighbours_Å": {"Ge159": "H165 1.53, H164 1.53, H166 1.53, Si160 2.36", "Si160": "H162 1.48, H163 1.48, H161 1.48, Ge159 2.36"}, "hirshfeld_charges_e": {"Ge159": 0.18, "Si160": 0.23}, "homo_lumo_gap_eV": {"r²SCAN+rVV10": 7.08, "HSE06-D3(BJ)": 7.29}}, {"state": "the adsorbed complex", "is": "a minimum off the path, the lowest that was found with the gas whole, which may lie at another site", "energy_eV": -0.54, "lengths_Å": {"Ge159–Si160": 2.36, "H164–Si11": 1.79, "Ge159–Si11": 3.24}, "stiff_vibrations_per_cm": [1745, 2134, 2157, 2220, 2242, 2249], "bonded_neighbours_Å": {"Si11": "H164 1.79, Si23 2.35, Si27 2.35, Si12 2.37", "Ge159": "H166 1.52, H165 1.53, H164 1.61, Si160 2.36", "Si160": "H163 1.48, H161 1.48, H162 1.48, Ge159 2.36", "H164": "Ge159 1.61, Si11 1.79"}, "hirshfeld_charges_e": {"Si11": 0.09, "Ge159": 0.24, "Si160": 0.24, "H164": -0.07}, "gap_eV": {"r²SCAN+rVV10": 1.32, "HSE06-D3(BJ)": 1.75}, "dipole_e_Å": 0.54, "other_bonds_since_the_reactants": "Si11–H164 formed"}, {"state": "the path's start", "is": "a minimum", "energy_eV": -0.45, "lengths_Å": {"Ge159–Si12": 3.89, "Si160–Si11": 2.99, "Ge159–Si160": 2.37}, "other_bonds_since_the_reactants": "Si11–H163 formed"}, {"state": "the saddle", "is": "a saddle", "energy_eV": 0.33, "lengths_Å": {"Ge159–Si12": 2.66, "Si160–Si11": 2.95, "Ge159–Si160": 2.54}, "angles_deg": {"Si160–Ge159–Si12": 79, "Ge159–Si160–Si11": 95}, "imaginary_wavenumber_per_cm": 237, "stiff_vibrations_per_cm": [1492, 1825, 1939, 2055, 2134, 2156], "bonded_neighbours_Å": {"Si11": "H163 1.70, Si27 2.34, Si23 2.34, Si12 2.35", "Si12": "Si28 2.35, Si11 2.35, Si24 2.36, Ge159 2.66", "Ge159": "H166 1.53, H164 1.56, H165 1.58, Si160 2.54, Si12 2.66", "Si160": "H162 1.50, H161 1.51, H163 1.64, Ge159 2.54"}, "hirshfeld_charges_e": {"Si11": 0.08, "Si12": -0.02, "Ge159": 0.15, "Si160": 0.21}, "gap_eV": {"r²SCAN+rVV10": 1.22, "HSE06-D3(BJ)": 1.59}, "dipole_e_Å": 0.13, "other_bonds_since_the_reactants": "Si11–H163 formed"}, {"state": "the path's end", "is": "a minimum", "energy_eV": -2.71, "lengths_Å": {"Ge159–Si12": 2.37, "Si160–Si11": 2.33, "Ge159–Si160": 4.11}, "stiff_vibrations_per_cm": [2112, 2130, 2132, 2190, 2205, 2209], "bonded_neighbours_Å": {"Si11": "Si160 2.33, Si27 2.36, Si23 2.36, Si12 2.41", "Si12": "Si28 2.36, Si24 2.36, Si11 2.41, Ge159 2.37", "Ge159": "H165 1.53, H164 1.53, H166 1.53, Si12 2.37", "Si160": "H163 1.49, H162 1.49, H161 1.49, Si11 2.33"}, "hirshfeld_charges_e": {"Si11": 0.01, "Si12": 0.01, "Ge159": 0.17, "Si160": 0.2}, "gap_eV": {"r²SCAN+rVV10": 1.97, "HSE06-D3(BJ)": 2.41}, "dipole_e_Å": 0.2}]}, "structures": {"about": "Positions in Å of the reacting groups and the atoms that hold them, with the vacuum along +z. The slab is periodic in its plane, so two bonded atoms may be printed a cell apart. The minima and saddles are r²SCAN+rVV10's.", "the path's start": "Si11 8.70 7.69 14.68; Si12 11.00 7.68 15.26; Si23 7.80 5.73 13.75; Si24 11.41 5.84 13.80; Si27 7.80 9.65 13.74; Si28 11.41 9.54 13.81; Ge159 9.59 6.50 18.70; Si160 8.31 8.17 17.60; H161 7.00 8.45 18.26; H162 9.01 9.43 17.31; H163 7.82 7.58 16.25; H164 10.95 7.06 19.07; H165 8.84 6.11 19.97; H166 9.74 5.29 17.80", "the saddle": "Si11 8.53 7.69 14.77; Si12 10.87 7.69 15.03; Si23 7.80 5.72 13.74; Si24 11.42 5.78 13.77; Si27 7.79 9.66 13.76; Si28 11.43 9.60 13.78; Ge159 11.40 7.54 17.63; Si160 8.92 8.05 17.67; H161 7.86 8.10 18.75; H162 8.96 9.46 17.19; H163 8.12 7.41 16.39; H164 12.78 8.19 17.30; H165 11.29 8.12 19.10; H166 11.59 6.03 17.80", "the path's end": "Si11 8.41 7.69 14.98; Si12 10.81 7.69 14.97; Si23 7.80 5.76 13.76; Si24 11.42 5.76 13.76; Si27 7.80 9.61 13.75; Si28 11.42 9.61 13.75; Ge159 11.66 7.68 17.19; Si160 7.55 7.76 17.14; H161 6.06 7.89 17.08; H162 8.09 8.94 17.87; H163 7.90 6.54 17.90; H164 13.18 7.59 17.18; H165 11.26 8.96 17.93; H166 11.10 6.49 17.97"}, "notes_on_the_results": {"doubts": ["Another proposed path, which might be lower, came to nothing in DFT. It reacted in another way first."]}, "run_times": ["relaxations with the learned potential PET-MAD and D3(BJ) (158 atoms): 69 s on 8 vCPUs (AMD EPYC).", "search for the step's paths with the learned potential PET-MAD and D3(BJ) (166 atoms): 6,083 s on 16 vCPUs (AMD EPYC).", "single points of a molecule or a capped cluster in HSE06-D3(BJ), ωB97M-V, r²SCAN+rVV10, in a triple-zeta basis, in PySCF, 2 runs (8 to 21 atoms): 36 to 276 s each on 8 vCPUs (AMD EPYC).", "single points of a molecule or a capped cluster in HSE06-D3(BJ), ωB97M-V, r²SCAN+rVV10, in a triple-zeta basis, in PySCF, 3 runs (29 atoms): 262 to 296 s each on 16 vCPUs (AMD EPYC)."]}